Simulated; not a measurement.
{"material": "HfO2 with Gd on 6.25% of the cation sites, Sc on 6.25% of the cation sites and compensating vacancies on 3.12% of the O sites, stress-free", "wanted": "its permittivity, stiffness and piezoelectric constants", "series": ["HfO2 with 2 X on cation sites, 2 Sc on cation sites and 2 anion vacancies, in a cell of 32 formula units, stress-free: the element X changes", "Fluorite oxides with 2 Gd on cation sites, 2 Sc on cation sites and 2 anion vacancies, in a cell of 32 formula units, stress-free: the host changes", "HfO2 with n Gd on cation sites, n Sc on cation sites and n anion vacancies, in a cell of 32 formula units, stress-free: the number n changes"], "method": "Plane-wave PAW DFT in our DFT code, at 0 K, in a neutral periodic cell of 32 formula units, Hf28Gd2Sc2O62, with a smooth cutoff centred at 570 eV (510 in HSE06). Structures were searched with the learned potential PET-MAD, and relaxed on the forces of r²SCAN+rVV10. The cations are in one fixed quasi-random arrangement. Vacancies and guest anions are on the lowest sites that a search of each stress-free phase found. The search for the tetragonal phase leans against forms in which Hf and Zr lose their eighth bond, so such a form can lie lower. The cell's edges are relaxed and its angles held, but for the monoclinic one. The 4f shell of Gd is held in the core. Values in r²SCAN, PBEsol, LDA and HSE06 are each relaxed again in that functional, on its own lattice. Gaps are between the last filled and the first empty level on four k-points that include Γ, after a search for lower electronic states. Optical permittivities and Born charges are by perturbation theory, on k-points that our DFT code refines. The ions' harmonic response, the stiffness and the Berry phases are by finite differences on the k-point (¼, ¼, ¼), and in HSE06 on those four points.", "definitions": "Permittivities are relative and at fixed strain, stiffnesses are at fixed field, and piezoelectric constants are the proper ones. All are those of one domain, with no part from moving walls, hopping defects or a change of phase. Axes 1, 2 and 3 are x, y and z, which lie along or near each cell's a, b and c. In the polar phase a is the long axis, and c points along the polarisation as counted from the fluorite structure. The tetragonal phase has a cell like the fluorite's, and its fourfold axis is that of its largest shift, which is usually a. d33f is along c, with the plane across it clamped. A mean is a third of the trace. The effective polar frequency is that at which one vibration with all the Born charges' strength would give the ions' part of the permittivity. The shifts are means along axis 3, for a field or a strain along it, and linearity is tested only there. Coordinations are Hoppe's effective ones.", "known_errors": ["Mean errors of r²SCAN+rVV10 against measurements at room temperature, with marks that were set beforehand: monoclinic and polar fluorites' static permittivity, 17% on 4 values (mark 25%); bulk yttria-stabilised zirconia's static permittivity, 21% on 4 values (mark 20%) and 44% on 1 change with doping, which misses; doped tetragonal and cubic films' static permittivity, 41% on 6 values (mark 25%), which misses; yttria-stabilised zirconia's optical permittivity, 9% on 1 value (mark 10%).", "For HfO2 and its alloys alone, the sizes were off by these amounts: static permittivity −31 to +145% (8 values).", "For ZrO2 and its alloys alone, the sizes were off by these amounts: static permittivity −11 to +27% (6 values); optical permittivity +9% (1 value).", "Laboratories differ by up to about half on these permittivities. Stiffnesses, piezoelectric constants, strained films and uncompensated vacancies weren't checked against measurements.", "Against denser k-meshes, in one or two doped cells, the semilocal permittivities, stiffnesses and e33 moved by 0.2% at most, and the shears' e by under 2%, but the one k-point splits tetragonal HfO2's two equal principal values by up to 6%.", "In 16 polar cells VASP, along our DFT code's patterns of shifts, differed on average by 2.9% in the ions' part of ε33, 3.7% in e33 and 0.6% in C33.", "In 3 doped hafnias, the standard deviation between two or three quasi-random arrangements was 0 to 2% in the monoclinic phase's mean static permittivity, 1 to 5% in the polar one's, 18 to 39% in the tetragonal one's and 7 to 43% in e33.", "In 5 doped zirconias, the standard deviation between two or three quasi-random arrangements was 0 to 1% in the monoclinic phase's mean static permittivity, 1 to 10% in the polar one's, 2 to 7% in the tetragonal one's and 3 to 32% in e33."], "doubts": ["Some of these results are doubtful; see the notes after them."], "phases": {"polar orthorhombic (Pca2₁)": {"mean_static_permittivity": {"r²SCAN+rVV10": 21.1, "r²SCAN": 21.8, "PBEsol": 22.5, "LDA": 21.5, "HSE06": 21.0}, "static_permittivity_11_22_33": {"r²SCAN+rVV10": [18.9, 21.6, 22.8], "r²SCAN": [19.4, 22.4, 23.5], "PBEsol": [20.1, 23.3, 24.0], "LDA": [19.2, 22.3, 22.9], "HSE06": [18.7, 21.4, 23.0]}, "mean_optical_permittivity": {"r²SCAN+rVV10": 4.65, "r²SCAN": 4.62, "PBEsol": 5.04, "LDA": 5.06, "HSE06": 4.33}, "e33_C_per_m2": {"r²SCAN+rVV10": -1.16, "r²SCAN": -1.04, "PBEsol": -1.08, "LDA": -1.22, "HSE06": -1.02}, "e31_C_per_m2": {"r²SCAN+rVV10": -0.97, "r²SCAN": -1.22, "PBEsol": -0.94, "LDA": -0.63, "HSE06": -1.24}, "e32_C_per_m2": {"r²SCAN+rVV10": -1.27, "r²SCAN": -1.26, "PBEsol": -1.21, "LDA": -1.2, "HSE06": -1.21}, "e15_C_per_m2": {"r²SCAN+rVV10": -0.07, "r²SCAN": -0.12, "PBEsol": -0.06, "LDA": 0.02, "HSE06": -0.13}, "e24_C_per_m2": {"r²SCAN+rVV10": 0.59, "r²SCAN": 0.57, "PBEsol": 0.62, "LDA": 0.68, "HSE06": 0.5}, "d33_pm_per_V": {"r²SCAN+rVV10": -1.9, "r²SCAN": -1.4, "PBEsol": -1.8, "LDA": -2.4, "HSE06": -1.3}, "d31_pm_per_V": {"r²SCAN+rVV10": -1.1, "r²SCAN": -2.2, "PBEsol": -1.1, "LDA": 0.2, "HSE06": -2.4}, "d32_pm_per_V": {"r²SCAN+rVV10": -2.3, "r²SCAN": -2.1, "PBEsol": -2.2, "LDA": -2.3, "HSE06": -1.8}, "d15_pm_per_V": {"r²SCAN+rVV10": -0.9, "r²SCAN": -1.7, "PBEsol": -0.8, "LDA": 0.2, "HSE06": -1.9}, "d24_pm_per_V": {"r²SCAN+rVV10": 7.1, "r²SCAN": 6.9, "PBEsol": 8.1, "LDA": 8.5, "HSE06": 6.0}, "d33f_pm_per_V": {"r²SCAN+rVV10": -3.0, "r²SCAN": -2.68, "PBEsol": -2.91, "LDA": -3.12, "HSE06": -2.59}, "C11_C22_C33_GPa": {"r²SCAN+rVV10": [375, 382, 389], "r²SCAN": [358, 380, 389], "PBEsol": [358, 366, 374], "LDA": [390, 386, 391], "HSE06": [351, 385, 394]}, "C23_C13_C12_GPa": {"r²SCAN+rVV10": [131, 122, 150], "r²SCAN": [129, 113, 140], "PBEsol": [128, 119, 144], "LDA": [137, 136, 162], "HSE06": [128, 108, 136]}, "C44_C55_C66_GPa": {"r²SCAN+rVV10": [83, 79, 112], "r²SCAN": [82, 74, 108], "PBEsol": [77, 73, 105], "LDA": [81, 81, 113], "HSE06": [83, 72, 107]}, "Hill_bulk_and_shear_moduli_GPa": {"r²SCAN+rVV10": [217, 102], "r²SCAN": [210, 100], "PBEsol": [209, 96], "LDA": [226, 101], "HSE06": [208, 100]}, "gap_eV": {"r²SCAN+rVV10": 4.0, "r²SCAN": 4.08, "PBEsol": 3.59, "LDA": 3.54, "HSE06": 5.21}, "lattice_constants_A": {"r²SCAN+rVV10": [5.238, 5.036, 5.09], "r²SCAN": [5.254, 5.049, 5.105], "PBEsol": [5.234, 5.035, 5.087], "LDA": [5.186, 4.994, 5.043], "HSE06": [5.252, 5.053, 5.106]}, "what_explains_them_in_r²SCAN+rVV10": {"volume_per_cation_site_A3": 33.57, "density_g_per_cm3": 9.884, "by_element": {"Gd": {"coordination": 6.6, "bond_A": 2.308, "bader_charge_e": 2.2, "mean_born_charge_e": 3.99, "shift_against_O_pm_per_MV_per_cm": 1.08, "shift_against_O_pm_per_percent_of_strain": -1.44}, "Hf": {"coordination": 6.6, "bond_A": 2.125, "bader_charge_e": 2.72, "mean_born_charge_e": 5.14, "shift_against_O_pm_per_MV_per_cm": 0.76, "shift_against_O_pm_per_percent_of_strain": -0.87}, "Sc": {"coordination": 6.2, "bond_A": 2.122, "bader_charge_e": 2.12, "mean_born_charge_e": 3.95, "shift_against_O_pm_per_MV_per_cm": 0.73, "shift_against_O_pm_per_percent_of_strain": -1.0}, "O": {"coordination": 3.4, "bond_A": 2.131, "bader_charge_e": -1.37, "mean_born_charge_e": -2.58}}, "largest_shear_stress_that_the_held_shape_leaves_GPa": 1.1, "anions'_mean_polar_shift_A": 0.253, "vacancies'_and_guest_anions'_sites": [{"what": "anion vacancy", "bonded_sites": ["Gd", "Hf", "Hf"], "nearest_dopant_A": 2.0, "nearest_vacancy_A": 5.8}, {"what": "anion vacancy", "bonded_sites": ["Hf", "Hf", "Sc"], "nearest_dopant_A": 2.1, "nearest_vacancy_A": 5.8}], "effective_polar_frequency_per_cm": 302, "ions'_part_of_the_permittivity_33": {"linear": 18.2, "between fields of ±1 MV/cm": 18.2}, "with_the_ions_clamped": {"e33_C_per_m2": 0.53, "C33_GPa": 437}, "ions'_part_of_e33_C_per_m2": {"linear": -1.69, "between strains of ±0.5%": -1.7}}}, "tetragonal (P4₂/nmc)": {"mean_static_permittivity": {"r²SCAN+rVV10": 25.5, "r²SCAN": 26.4, "PBEsol": 27.0, "LDA": 25.2, "HSE06": 25.1}, "static_permittivity's_principal_values": {"r²SCAN+rVV10": [21.6, 25.7, 29.1], "r²SCAN": [22.0, 26.7, 30.5], "PBEsol": [23.1, 27.2, 30.9], "LDA": [22.4, 25.2, 28.0], "HSE06": [21.3, 25.5, 28.6]}, "mean_optical_permittivity": {"r²SCAN+rVV10": 4.67, "r²SCAN": 4.65, "PBEsol": 5.07, "LDA": 5.09, "HSE06": 4.36}, "Hill_bulk_and_shear_moduli_GPa": {"r²SCAN+rVV10": [219, 87]}, "gap_eV": {"r²SCAN+rVV10": 4.72, "r²SCAN": 4.73, "PBEsol": 4.18, "LDA": 4.16, "HSE06": 5.93}, "lattice_constants_A": {"r²SCAN+rVV10": [5.095, 5.128, 5.098], "r²SCAN": [5.107, 5.145, 5.111], "PBEsol": [5.092, 5.123, 5.095], "LDA": [5.048, 5.073, 5.052], "HSE06": [5.107, 5.143, 5.11]}, "share_of_Hf_and_Zr_with_eight_bonds_of_those_that_vacancies_allow": {"r²SCAN+rVV10": 0.38, "r²SCAN": 0.38, "PBEsol": 0.38, "LDA": 0.38, "HSE06": 0.38}, "what_explains_them_in_r²SCAN+rVV10": {"volume_per_cation_site_A3": 33.3, "density_g_per_cm3": 9.964, "by_element": {"Gd": {"coordination": 7.3, "bond_A": 2.337, "bader_charge_e": 2.22, "mean_born_charge_e": 4.02, "shift_against_O_pm_per_MV_per_cm": 0.74}, "Hf": {"coordination": 6.7, "bond_A": 2.133, "bader_charge_e": 2.73, "mean_born_charge_e": 5.18, "shift_against_O_pm_per_MV_per_cm": 0.91}, "Sc": {"coordination": 6.4, "bond_A": 2.153, "bader_charge_e": 2.13, "mean_born_charge_e": 3.88, "shift_against_O_pm_per_MV_per_cm": 0.83}, "O": {"coordination": 3.5, "bond_A": 2.144, "bader_charge_e": -1.37, "mean_born_charge_e": -2.6}}, "largest_shear_stress_that_the_held_shape_leaves_GPa": 0.6, "anions'_mean_tetragonal_shift_along_a_b_c_A": [0.12, 0.14, 0.02], "vacancies'_and_guest_anions'_sites": [{"what": "anion vacancy", "bonded_sites": ["Hf", "Hf", "Hf", "Hf"], "nearest_dopant_A": 4.0, "nearest_vacancy_A": 5.7}, {"what": "anion vacancy", "bonded_sites": ["Gd", "Hf", "Hf", "Hf"], "nearest_dopant_A": 2.4, "nearest_vacancy_A": 5.7}], "effective_polar_frequency_per_cm": 269, "ions'_part_of_the_permittivity_33": {"linear": 22.2, "between fields of ±1 MV/cm": 22.3}}}, "monoclinic (P2₁/c)": {"mean_static_permittivity": {"r²SCAN+rVV10": 17.2, "r²SCAN": 17.5, "PBEsol": 18.0, "LDA": 17.2, "HSE06": 16.8}, "static_permittivity's_principal_values": {"r²SCAN+rVV10": [14.7, 17.5, 19.2], "r²SCAN": [15.0, 18.0, 19.5], "PBEsol": [15.5, 18.4, 20.1], "LDA": [14.8, 17.5, 19.3], "HSE06": [14.6, 17.3, 18.5]}, "mean_optical_permittivity": {"r²SCAN+rVV10": 4.49, "r²SCAN": 4.46, "PBEsol": 4.84, "LDA": 4.87, "HSE06": 4.18}, "Hill_bulk_and_shear_moduli_GPa": {"r²SCAN+rVV10": [194, 93]}, "gap_eV": {"r²SCAN+rVV10": 4.33, "r²SCAN": 4.36, "PBEsol": 3.85, "LDA": 3.81, "HSE06": 5.49}, "lattice_constants_A": {"r²SCAN+rVV10": [5.285, 5.135, 5.177], "r²SCAN": [5.307, 5.154, 5.186], "PBEsol": [5.288, 5.139, 5.177], "LDA": [5.239, 5.093, 5.135], "HSE06": [5.309, 5.164, 5.184]}, "what_explains_them_in_r²SCAN+rVV10": {"angles_deg": [90.0, 90.0, 98.9], "volume_per_cation_site_A3": 34.7, "density_g_per_cm3": 9.561, "by_element": {"Gd": {"coordination": 6.7, "bond_A": 2.299, "bader_charge_e": 2.21, "mean_born_charge_e": 3.98, "shift_against_O_pm_per_MV_per_cm": 0.56}, "Hf": {"coordination": 6.6, "bond_A": 2.121, "bader_charge_e": 2.72, "mean_born_charge_e": 5.07, "shift_against_O_pm_per_MV_per_cm": 0.5}, "Sc": {"coordination": 5.8, "bond_A": 2.107, "bader_charge_e": 2.11, "mean_born_charge_e": 3.86, "shift_against_O_pm_per_MV_per_cm": 0.58}, "O": {"coordination": 3.4, "bond_A": 2.128, "bader_charge_e": -1.37, "mean_born_charge_e": -2.54}}, "largest_shear_stress_that_the_held_shape_leaves_GPa": 1.5, "vacancies'_and_guest_anions'_sites": [{"what": "anion vacancy", "bonded_sites": ["Hf", "Hf", "Sc"], "nearest_dopant_A": 2.1, "nearest_vacancy_A": 8.5}, {"what": "anion vacancy", "bonded_sites": ["Hf", "Hf", "Sc"], "nearest_dopant_A": 2.1, "nearest_vacancy_A": 8.5}], "effective_polar_frequency_per_cm": 337, "ions'_part_of_the_permittivity_33": {"linear": 13.0, "between fields of ±1 MV/cm": 13.0}}}}, "changes": {"from": "HfO2, stress-free", "the polar phase's mean static permittivity": {"r²SCAN+rVV10": 0.2, "r²SCAN": 0.2, "PBEsol": 0.2, "LDA": 0.4, "HSE06": 0.2, "methods_agree_on_the_sign": "too close to tell"}, "the polar phase's e33, in C/m²": {"r²SCAN+rVV10": 0.24, "r²SCAN": 0.23, "PBEsol": 0.26, "LDA": 0.25, "HSE06": 0.28, "methods_agree_on_the_sign": "yes"}, "the polar phase's d33 with its plane clamped, in pm/V": {"r²SCAN+rVV10": 0.42, "r²SCAN": 0.42, "PBEsol": 0.51, "LDA": 0.52, "HSE06": 0.52, "methods_agree_on_the_sign": "yes"}, "the tetragonal phase's mean static permittivity": {"r²SCAN+rVV10": -54.1, "r²SCAN": -95.7, "PBEsol": -58.4, "LDA": -31.0, "HSE06": -56.2, "methods_agree_on_the_sign": "yes"}, "the monoclinic phase's mean static permittivity": {"r²SCAN+rVV10": -0.1, "r²SCAN": -0.1, "PBEsol": -0.2, "LDA": -0.3, "HSE06": -0.2, "methods_agree_on_the_sign": "too close to tell"}}, "r²SCAN+rVV10_structure_of_the_polar_phase": {"cell_A": [[10.477, 0.0, 0.0], [0.0, 10.072, 0.0], [0.0, 0.0, 10.18]], "fractional_positions": {"Gd": "0.9900 0.9991 0.9925; 0.4921 0.4844 0.4832", "Hf": "0.9883 0.9957 0.5002; 0.0147 0.7548 0.7505; 0.0220 0.7557 0.2493; 0.9790 0.4899 0.0027; 0.9812 0.4919 0.5033; 0.0159 0.2627 0.7535; 0.0157 0.2603 0.2551; 0.7630 0.9917 0.7442; 0.7761 0.9754 0.2352; 0.7344 0.7514 0.9913; 0.7556 0.7607 0.4918; 0.7623 0.4820 0.2539; 0.7284 0.2628 0.0023; 0.7405 0.2637 0.5198; 0.4827 0.9964 0.0035; 0.4842 0.9891 0.4994; 0.5088 0.7659 0.7670; 0.5162 0.7604 0.2451; 0.4815 0.4916 0.0016; 0.5144 0.2592 0.7530; 0.2647 0.9919 0.7506; 0.2688 0.9909 0.2532; 0.2310 0.7560 0.9980; 0.2336 0.7590 0.5035; 0.2693 0.4907 0.7487; 0.2616 0.4932 0.2476; 0.2297 0.2641 0.0034; 0.2340 0.2598 0.5020", "Sc": "0.7659 0.4919 0.7577; 0.4943 0.2579 0.2370", "O": "0.8587 0.8535 0.8651; 0.8895 0.8578 0.6199; 0.8781 0.8541 0.3705; 0.8783 0.8472 0.1268; 0.9295 0.5936 0.8303; 0.8104 0.5923 0.5754; 0.9231 0.5947 0.3260; 0.8114 0.5884 0.0780; 0.8693 0.3506 0.8831; 0.8847 0.3568 0.6305; 0.8653 0.3571 0.3844; 0.8768 0.3564 0.1343; 0.9242 0.0922 0.7969; 0.8094 0.0806 0.5596; 0.9162 0.0977 0.3240; 0.8095 0.0989 0.0820; 0.6130 0.9009 0.8725; 0.6295 0.8517 0.6176; 0.6297 0.9001 0.3689; 0.6350 0.8896 0.1187; 0.6732 0.6586 0.8198; 0.6607 0.6369 0.3547; 0.5647 0.6624 0.0685; 0.6108 0.3899 0.8802; 0.6359 0.3901 0.6316; 0.6290 0.3362 0.3674; 0.6251 0.4006 0.1271; 0.6813 0.1574 0.8249; 0.5750 0.1448 0.5810; 0.5689 0.1568 0.0786; 0.3663 0.8569 0.8800; 0.3859 0.8561 0.6300; 0.3711 0.8492 0.3779; 0.3863 0.8588 0.1272; 0.4336 0.5905 0.8203; 0.3288 0.6006 0.5765; 0.4280 0.5915 0.2959; 0.3115 0.5899 0.0636; 0.3648 0.3561 0.8738; 0.3787 0.3452 0.6259; 0.3570 0.3562 0.3697; 0.3730 0.3590 0.1200; 0.4282 0.0922 0.8254; 0.3169 0.0871 0.5690; 0.4404 0.0856 0.3255; 0.3174 0.0949 0.0776; 0.1229 0.8846 0.8661; 0.1350 0.8964 0.6223; 0.1188 0.8972 0.3748; 0.1419 0.8877 0.1299; 0.1817 0.6548 0.8186; 0.0665 0.6595 0.5713; 0.1799 0.6580 0.3271; 0.0630 0.6610 0.0708; 0.1168 0.3956 0.8780; 0.1328 0.3974 0.6267; 0.1126 0.3959 0.3785; 0.1260 0.4040 0.1281; 0.1743 0.1528 0.8304; 0.0657 0.1636 0.5714; 0.1795 0.1564 0.3254; 0.0702 0.1749 0.0828"}}, "notes_on_the_results": {"doubts": ["In every method the tetragonal cell has distorted with the cell's own period, and only 38% of the Hf and Zr that could have eight bonds keep them. That can halve its permittivity."]}, "run_times": ["one phase's search with PET-MAD, and its r²SCAN+rVV10 relaxations in our DFT code, 6 runs (94 atoms): 675 to 4,127 s each on 8 vCPUs (AMD EPYC).", "r²SCAN+rVV10 relaxations and responses to fields and strains, for 3 phases, in our DFT code (94 atoms): 8,110 s on 16 vCPUs (Intel Xeon).", "the phases relaxed again in r²SCAN, in our DFT code, with steps from PET-MAD (94 atoms): 252 s on 8 vCPUs (AMD EPYC).", "r²SCAN relaxations and responses to fields and strains, for 3 phases, in our DFT code (94 atoms): 2,063 s on 16 vCPUs (AMD EPYC).", "the phases relaxed again in PBEsol, in our DFT code, with steps from PET-MAD (94 atoms): 216 s on 8 vCPUs (AMD EPYC).", "PBEsol relaxations and responses to fields and strains, for 3 phases, in our DFT code (94 atoms): 1,794 s on 16 vCPUs (AMD EPYC).", "the phases relaxed again in LDA, in our DFT code, with steps from PET-MAD (94 atoms): 250 s on 8 vCPUs (AMD EPYC).", "LDA relaxations and responses to fields and strains, for 3 phases, in our DFT code (94 atoms): 1,811 s on 16 vCPUs (AMD EPYC).", "HSE06 relaxations and responses to fields and strains, for 3 phases, in our DFT code (94 atoms): 481 s on one H200."]}